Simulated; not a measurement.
{"formula": "Fr2Fe2Cl7", "space_group": "Cm", "property": "orbital make-up of the electronic states", "method": {"name": "r²SCAN+U+rVV10 (U = 2.5 eV on Fe), with Löwdin's projections of the states", "program": "our DFT code", "known_error": "In our tests on eleven compounds of Cr to Ni, VASP's U, which acts on other orbitals than our DFT code's, gave the d states 1 to 9 points more of the valence edge, in one made the lowest empty state another band's, and moved the d states' centre up by up to 0.4 eV and the anion's p down by up to 0.6 in the five where those were compared, while another choice of orbitals often changes a share by 10 to 60% of itself."}, "notes": ["Our DFT code projects the states on free atoms' orbitals, made orthogonal by Löwdin's method, and our own script averages over energy, so counts and shares are approximate.", "A shell's centre is the mean energy of the middle 80% of its filled states, over all its element's atoms, and its marks are the means around their 10% and 90% points. Its count includes its share of the bonds, so a formally empty shell has one too.", "Energies are from the valence-band top, and states are counted down to −12 eV, or −17 for Cl 3p. A shell may have gaps between its marks, so its centre is a mean and needn't be a level. Weight in a distant band can pull a mark far out, and the centre too.", "The U lowers the filled states of the shell that it acts on and raises the empty ones, so these figures depend on its size.", "The shares of the highest filled and the lowest empty state are means over any states that are degenerate with them. Those within 0.3 eV can differ, since a flatter band nearby can outweigh that state.", "The rest of the states lies in shells that aren't named, such as most elements' outer s, or in no orbital, as between the atoms. Most metals' empty p shells aren't projected on, so their neighbours' counts and shares take in part of that weight.", "The values leave out spin–orbit coupling.", "The remaining notes are on the crystal's structure and ground state.", "Nearly all the compounds of Fr from which the hull is built are copies of like elements' compounds, so a missing competing phase is likelier than usual.", "In our tests on five chlorides and bromides, the gap in r²SCAN with a U was up to 1.5 eV too narrow.", "r²SCAN+U+rVV10 can choose the wrong magnetic order, or give one to a crystal that really has none.", "With a U, an order of the d orbitals can distort a crystal far more than it really does."], "caution": "The crystal's structure or ground state is in some doubt; see the notes after the results.", "structure": {"cell": {"a": 11.624, "b": 12.383, "c": 6.132, "beta": 120.73}, "sites": [["Fr", "4b", 0, 0.2043, 0], ["Fe", "2a", 0.238, 0, 0.6139], ["Fe", "2a", 0.7162, 0, 0.3433], ["Cl", "2a", 0.262, 0, 0.2754], ["Cl", "2a", 0.5032, 0, 0.0263], ["Cl", "2a", 0.7279, 0, 0.7132], ["Cl", "4b", 0.1837, 0.1643, 0.6886], ["Cl", "4b", 0.3131, 0.3512, 0.3157]], "relaxed_in": "r²SCAN+U+rVV10 (U = 2.5 eV on Fe)", "starting_structure": "a guess, made by putting other elements into another crystal's structure, with its cell estimated from like compounds, by learned potentials and a fit to DFT's volumes"}, "values": {"filled_shells": {"Fe 3d": {"electrons_per_atom": 6.0, "centre_eV": -4.93, "lower_mark_eV": -7.1, "upper_mark_eV": -1.1}, "Cl 3p": {"electrons_per_atom": 5.6, "centre_eV": -2.43, "lower_mark_eV": -4.3, "upper_mark_eV": -1.4}}, "shares_within_0.3_eV_of_the_valence_band_top_percent": {"Fe 3d": 83, "Cl 3p": 10, "the rest": 8}, "shares_within_0.3_eV_of_the_conduction_band_bottom_percent": {"Fe 3d": 79, "Cl 3p": 18, "the rest": 3}, "shares_of_the_highest_filled_state_percent": {"Fe 3d": 83, "Cl 3p": 9, "the rest": 8}, "shares_of_the_lowest_empty_state_percent": {"Fe 3d": 73, "Cl 3p": 24, "the rest": 4}}, "ground_state": {"method": "r²SCAN+U+rVV10", "program": "our DFT code", "energy_above_hull_meV_per_atom": 102, "magnetic_order": "antiferromagnetic", "kind_of_order_is_decided_in_this_method": false}, "notes_on_the_results": {"notes": ["The remaining notes are on the crystal's structure and ground state.", "The crystal's relaxation began in space group C2/m with 11 atoms in the primitive cell, and didn't keep that symmetry.", "The magnetic order is undecided, since the lowest states are too close to rank with confidence.", "The electrons with a U may settle in several states, and this is the lowest that a search found in this cell."]}, "run_times": {"this_property": ["Our DFT code, r²SCAN+U+rVV10 single point with density of states (22 atoms, 3×3×3 k-mesh, 294-point k-mesh for the density of states, spin-polarised): 9.5 min on 16 vCPUs (Intel Xeon)."]}}